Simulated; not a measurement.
{"molecule": "AlCl2(OiPr)", "what": "The cross section and rate for the ionisation of dichloro(isopropoxo)aluminium by electrons, with its polarisability, in the gas", "formula": "C3H7AlCl2O", "ligands": {"OiPr": "isopropoxo"}, "about": "Each species is calculated as one molecule in vacuum, in its lowest form found. Molecules are chosen to fill series, and some have never been made.", "series": ["The ions of MCl2(OiPr), in the gas", "The ions of Al(OiPr)X2, in the gas", "The ions of AlCl2X, in the gas", "The ions of AlClₙ(OiPr), in the gas", "The ions of AlCl₃₋ₙ(OiPr)ₙ, in the gas"], "method": {"structure": "The lowest form found of the neutral, a singlet, from starts that the learned potential OrbMol-v2 proposed. It was relaxed in ωB97X-D3(BJ), in PySCF.", "cross_section": "The binary-encounter-Bethe (BEB) model of Kim and Rudd (Phys. Rev. A 50, 3954), a formula with no fitted constant, on the binding and kinetic energies of Hartree–Fock orbitals from PySCF 2.15.1. Those are in def2-TZVP. The level with the largest share (85%) of the orbital that ωB97X-D3(BJ)'s ion lacks is moved to ωB97M-V's vertical ionisation energy, as is any that lies above that, and the others keep Hartree–Fock's energies, which are often too deep. The rates depend strongly on those levels, so they're rougher than the peak. It's the total over all the ions that a collision gives, but leaves out excitation followed by autoionisation. Orbitals of like energies are listed together. Atoms beyond Ne have that basis uncontracted, and SBKJC core potentials, after Huo and Kim (Chem. Phys. Lett. 319, 576). Ionisation from those cores is left out.", "on_G₀W₀'s_levels": "The same sum, on ωB97X-D3(BJ)'s orbitals in that basis, with their binding energies from PySCF's G₀W₀ (density-fitted, by analytic continuation), and with no level moved. Each estimates a band of the photoelectron spectrum, without spin–orbit coupling, though beyond about 20 eV a real band often breaks up into satellites. Levels that DFT puts deeper than 40 eV only keep DFT's energies, and are marked so. A level's make-up is Löwdin's, in the free atoms' orbitals.", "dipole_and_polarisability": "ωB97M-V without its VV10 term, in PySCF, with all electrons in x2c-TZVPPall and diffuse functions. The polarisability is the electronic part alone, from the dipole in small static fields."}, "checks_against_measurements": ["On 13 measured peak cross sections of main-group molecules (etchants, CO2 and halides of Si, Ga, Ge and Sn), BEB on Hartree–Fock's levels is off by a mean of 1.54 Å² (20.6%), and it misses the limits that were set beforehand (20% in values, 50% in their differences, and 85% of those with the right sign). Its mean signed error is -9.8%, and its largest is 3.71 Å². Its differences between related molecules are 38% off, and 10 of the 11 that are clearly not zero have the right sign. On those 13, BEB on G₀W₀'s levels is off by 22.7%, and misses the limits too. On 7 more (alcohols, oxides of nitrogen and C2H2), which are too few to judge, the two are off by 12.5% and 20.6%, or 16.1% and 19.5% with a rough value for SiMe4.", "The rates, and the cross sections away from the peak, aren't checked.", "On 240 measured photoelectron bands up to 20 eV, of 50 small closed-shell molecules with no metal (matched in order), G₀W₀ is off by a mean of 0.24 eV (1.6%) and at most 1.0 eV, which passes the limit of 3% that was set beforehand. On 58 measured first bands of closed shells, many with heavy atoms, G₀W₀ is off by a mean of 0.15 eV (1.3%) and at most 0.5 eV, which passes the limit of 3% that was set beforehand. Radicals' aren't checked.", "On 16 measured polarisabilities (of hydrides, halides, three metallocenes and OsO4), ωB97M-V is off by a mean of 0.31 Å³ (3.6%), which passes the limit of 6% that was set beforehand, as do its trends. It had no case like this one, so this counts as unchecked."], "vertical_ionisation_energy_eV": {"ωB97M-V": 10.68, "PBE0-D3(BJ)": 10.33, "r²SCAN-D4": 9.99, "B2GP-PLYP-D3(BJ)": 10.86, "CCSD(T)": 10.92}, "Hartree–Fock_orbitals_[binding_eV,kinetic_eV,electrons]": [[12.1, 39.9, 2, "moved to the ionisation energy"], [12.3, 48.5, 2], [12.7, 27.3, 2], [12.8, 23.0, 2], [13.2, 25.5, 2], [13.3, 22.4, 2], [14.1, 26.9, 2], [14.1, 33.8, 2], [14.5, 31.5, 2], [15.0, 27.0, 2], [15.0, 32.6, 2], [15.9, 24.0, 2], [16.6, 36.2, 2], [17.6, 36.3, 2], [18.1, 33.2, 2], [22.1, 39.5, 2], [25.7, 35.1, 2], [28.5, 40.2, 2], [29.6, 14.4, 4], [36.5, 68.3, 2], [306.1, 436.0, 6], [559.1, 794.4, 2]], "BEB_cross_section_Å²": {"12 eV": 0.131, "15 eV": 1.39, "20 eV": 5.36, "30 eV": 11.2, "50 eV": 16.1, "70 eV": 17.3, "100 eV": 16.9, "200 eV": 13.4, "500 eV": 7.87, "1000 eV": 4.76}, "its_peak": {"eV": 76, "Å²": 17.3}, "BEB_rate_coefficient_for_Maxwellian_electrons_m³_per_s": {"kT = 2 eV": {"value": 2e-16, "with_the_methods'_highest_and_lowest_ionisation_energies": [1.9e-16, 2.4e-16]}, "kT = 3 eV": {"value": 2.2e-15, "with_the_methods'_highest_and_lowest_ionisation_energies": [2.2e-15, 2.4e-15]}, "kT = 5 eV": {"value": 1.8e-14, "with_the_methods'_highest_and_lowest_ionisation_energies": [1.8e-14, 1.9e-14]}, "kT = 10 eV": {"value": 1.1e-13, "with_the_methods'_highest_and_lowest_ionisation_energies": [1.1e-13, 1.1e-13]}}, "on_G₀W₀'s_levels": {"G₀W₀_levels_[binding_eV,kinetic_eV,electrons,make-up]": [[11.1, 47.1, 2, "43% O 2p, 20% C 2p"], [11.1, 52.7, 2, "58% O 2p, 26% C 2p"], [12.1, 25.8, 2, "89% Cl 3p"], [12.2, 23.1, 2, "98% Cl 3p"], [12.5, 26.2, 2, "82% Cl 3p"], [12.7, 22.4, 2, "79% Cl 3p"], [13.3, 32.6, 4, "41% C 2p, 29% H 1s"], [13.7, 26.0, 2, "68% Cl 3p"], [14.1, 34.3, 2, "35% C 2p, 20% Cl 3p"], [14.2, 27.3, 2, "58% C 2p, 36% H 1s"], [15.0, 22.8, 2, "53% Cl 3p"], [15.3, 34.4, 2, "58% C 2p, 21% O 2p"], [16.2, 33.7, 2, "51% C 2p"], [16.7, 33.8, 2, "48% C 2p, 25% O 2p"], [20.0, 40.6, 2, "25% C 2s, 24% H 1s"], [22.8, 36.0, 2, "48% C 2s, 32% H 1s"], [24.9, 42.0, 2, "52% C 2s, 22% H 1s"], [25.2, 14.5, 4, "84% Cl 3s"], [30.9, 68.0, 2, "63% O 2s"], [280.1, 435.5, 6, "99% C 1s", "DFT's"], [522.8, 793.8, 2, "100% O 1s", "DFT's"]], "BEB_cross_section_Å²": {"12 eV": 0.141, "15 eV": 2.0, "20 eV": 6.55, "30 eV": 13.0, "50 eV": 18.2, "70 eV": 19.3, "100 eV": 18.7, "200 eV": 14.7, "500 eV": 8.55, "1000 eV": 5.16}, "its_peak": {"eV": 73, "Å²": 19.3}, "BEB_rate_coefficient_for_Maxwellian_electrons_m³_per_s": {"kT = 2 eV": 2.7e-16, "kT = 3 eV": 2.8e-15, "kT = 5 eV": 2.2e-14, "kT = 10 eV": 1.3e-13}, "agreement": "Its first level, at 11.07 eV, is 4% above ωB97M-V's vertical ionisation energy. Its peak is 11% above that on Hartree–Fock's levels, and its rate at kT = 3 eV is 28% above theirs."}, "in_ωB97M-V": {"dipole_moment_D": 2.25, "mean_polarisability_Å³": 13.5}, "atoms_in_ωB97X-D3(BJ)_Å": "Al 0.000 0.000 0.000; Cl 0.690 0.667 -1.848; Cl -2.027 -0.375 0.216; C 2.841 1.329 1.396; C 2.397 -0.120 1.563; C 3.183 -1.078 0.674; O 1.002 -0.242 1.309; H 2.241 1.991 2.038; H 3.901 1.448 1.672; H 2.724 1.651 0.348; H 2.542 -0.416 2.617; H 4.255 -1.052 0.923; H 2.823 -2.110 0.808; H 3.072 -0.800 -0.387", "run_times": ["ωB97X-D3(BJ) relaxations of a neutral species, with its vibrations, and its single points in four functionals and with spin–orbit coupling, and its ions at that structure, its Hartree–Fock orbitals and its dipole in small fields, in PySCF (14 atoms): 493 s on 8 vCPUs (AMD EPYC).", "ωB97X-D3(BJ) single points of a neutral and its cation, with the neutral's Hartree–Fock orbitals and G0W0 levels, in PySCF (14 atoms): 93 s on 8 vCPUs (Intel Xeon)."]}